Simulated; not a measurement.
{"subject": "Diffusion of Nb in place of Si, with one Si vacancy, along the (114)[1-10] symmetric tilt boundary of WSi2 (C11b)", "series": ["Vacancies, alone or with a guest, diffusing along the (114)[1-10] symmetric tilt boundary of WSi2 (C11b), in which the moving element changes", "Diffusion of Nb in place of Si, with one Si vacancy, along grain boundaries of WSi2 (C11b), in which the boundary changes"], "method": "Plane-wave PAW r²SCAN in our DFT code, at a cutoff of 330 eV, with no spin–orbit coupling, zero-point energy, tunnelling or entropy. The periodic cell has 144 sites and one defect, 9.1 Å from its images. Its size is fixed, as are the atoms at its second boundary, 12.0 Å away. The perfect crystal's cell has 81 sites, and meshes that are about as dense. The perfect crystal's lowest form was also relaxed in r²SCAN in a cell of 432 sites. That changes its lowest energy by -0.36 eV in r²SCAN, -0.31 eV in PBEsol and -0.31 eV in RPBE, and the segregation energies count from there. The perfect crystal's barriers are still the smaller cell's. A learned potential proposed the defect's forms and the hops between them, some of several atoms at once, within about 4.5 Å of the boundary. An optimiser of ours then relaxed on r²SCAN's forces the forms that might be lowest, and the forms and saddles of the lowest routes, aiming at 0.03 eV/Å, on 4 k-points and with a Gaussian smearing of 0.25 eV. Those runs had no spin. It passed by those of the host's hops that the potential, corrected by the case's DFT results, put about 0.3 eV or more under their route's top. Hops in which atoms pass from site to site in a ring round the cell, or that take an antisite about half its width from the rest of the defect, were left out. Each relaxed hop was traced from end to end, in steps that move no atom by more than about 1 Å, so a short one may have no points but its ends and its top. No frequencies were calculated. Each energy is a single point on 29 k-points, with a search for lower electronic states, extrapolated from a smearing of 0.15 eV. There the program solves a few k-points and interpolates to the rest, and the search's trials take a coarser mesh. The other methods are such single points on r²SCAN's deciding structures, on 29 k-points, scaled to their own volume of WSi2: PBEsol (330 eV, lengths × 0.9988) and RPBE (330 eV, lengths × 1.011). Lengths, charges and moments are r²SCAN's. A route is a chain of hops that carries Nb on without end, at least partly along the named direction, and its migration barrier is its highest point over that defect's lowest form. A guest and its vacancy or extra atom travel together, within about half the cell's width, so routes on which they part are left out. Of the host's atoms only Si was sent from site to site, so forms and routes with antisites weren't sought, though any that turned up count. They could raise or lower the barrier. Each migration barrier counts from the lowest state in its own cell, so where the boundary binds the mover it can have a higher one than the crystal and still carry more.", "known_errors": "In random cases without a gap, a second search, twice as hard and on another potential, changed the easiest direction's value by 0.03 eV on average (2% of the mean value), and by over 0.1 eV in 4 of 32, and the other direction's by 0.02 eV on average (1% of the mean value), and by over 0.1 eV in 3 of 32. In tests, mostly of metals' grain boundaries, a new search in a cell of about twice the area changed the easiest direction's value by 0.15 eV on average (8% of the mean value), and by over 0.1 eV in 7 of 12, and the other direction's by 0.13 eV on average (6% of the mean value), and by over 0.1 eV in 3 of 11. One ordered boundary or interface at 0 K isn't a real one, which is more disordered and has many routes. In MoSi2 and WSi2 a defect's energy can converge slowly with the cell's size. So a weak binding's sign may differ at a lower coverage. ", "lab_check": "Too few measurements could be compared to pass or fail our migration barriers in conducting compounds. The mean error of r²SCAN was 1.56 eV for 3 loosely measured activation energies of guests in films of TiN (205% of their size, with all of ours too high). Such measurements disagree widely, and a film may have open gaps between its grains.", "clean_boundary": {"method": "r²SCAN", "crystal": "C11b", "disorientation_deg": 81.48, "energy_J_m2": 2.038, "excess_volume_A": 0.17, "work_of_separation_J_m2": 3.56, "roomiest_hole_radius_A": 2.04, "roomiest_hole_radius_in_the_bulk_A": 1.74, "repeat_in_coincidence_cells": 1, "found_by": "A search of 1,028 trials on interatomic potentials, ranked by the learned PET-MAD, varied the grains' slide, the boundary's number of atoms and its repeat, at the crystal's composition. r²SCAN relaxed the lowest candidates, and this is the lowest of those that ended soundly, or the simplest that ties with it. Another form lies within 3% of its energy."}, "in_the_perfect_crystal": [{"defect": "Nb in place of Si, with one Si vacancy", "searched": {"PET-MAD": {"starts": 42, "forms": 10, "paths": 18}, "r²SCAN": {"forms": 2, "paths": 2}}, "forms": [{"form": "A", "Nb": {"neighbours_A": {"W": [2.51, 2.56, 2.86, 2.87], "Si": [2.62, 2.62, 2.72, 2.73, 2.9, 3.06]}, "next_atom_beyond_those_A": 3.33, "Voronoi_volume_A3": 16.6, "from_the_nearest_Si_site_A": 0.74, "Bader_charge_e": 1.04}, "emptiest_Si_site_before_it_was_emptied": {"neighbours_A": {"Si": [2.58, 2.63, 2.63, 2.63, 2.63, 3.21, 3.21, 3.21, 3.21], "W": [2.61, 2.61, 2.61, 2.61, 2.61]}, "next_atom_beyond_those_A": 4.12, "Voronoi_volume_A3": 13.4}, "nearest_atom_to_that_site_now_A": 1.89, "Nb_to_that_A": 1.89, "over_the_lowest_form_eV": {"r²SCAN": 0.0}}, {"form": "B", "Nb": {"neighbours_A": {"W": [2.64, 2.65, 2.65, 2.7, 2.7], "Si": [2.64, 2.64, 2.65, 2.7, 2.7, 3.19, 3.19, 3.31]}, "next_atom_beyond_those_A": 4.04, "Voronoi_volume_A3": 14.3, "from_the_nearest_Si_site_A": 0.06, "Bader_charge_e": 0.95}, "emptiest_Si_site_before_it_was_emptied": {"neighbours_A": {"Si": [2.58, 2.63, 2.63, 2.63, 2.63, 3.21, 3.21, 3.21, 3.21], "W": [2.61, 2.61, 2.61, 2.61, 2.61]}, "next_atom_beyond_those_A": 4.12, "Voronoi_volume_A3": 13.4}, "nearest_atom_to_that_site_now_A": 2.47, "Nb_to_that_A": 3.15, "over_the_lowest_form_eV": {"r²SCAN": 1.33}}], "main_hops": [{"hop": 1, "between_forms": ["A", "A"], "atoms_that_move_A": [["Nb", 1.16]], "Nb_at_the_top": {"neighbours_A": {"W": [2.49, 2.49], "Si": [2.64, 2.64, 2.64, 2.64]}, "next_atom_beyond_those_A": 3.19, "Voronoi_volume_A3": 17.0, "Bader_charge_e": 1.05}, "top_over_its_two_ends_eV": {"r²SCAN": [0.33, 0.33]}, "top_over_the_lowest_form_eV": {"r²SCAN": 0.33}}, {"hop": 2, "between_forms": ["A", "B"], "atoms_that_move_A": [["Si", 2.41]], "Si_at_the_top": {"neighbours_A": {"W": [2.39, 2.5, 2.67], "Si": [2.39, 2.5], "Nb": [2.67]}, "next_atom_beyond_those_A": 2.97, "Voronoi_volume_A3": 16.1, "Bader_charge_e": -0.05}, "top_over_its_two_ends_eV": {"r²SCAN": [1.59, 0.27]}, "top_over_the_lowest_form_eV": {"r²SCAN": 1.59}}], "lowest_route_in_any_direction": {"hops_in_a_repeat": 10, "repeat_A": 4.54, "highest_hop": 2, "migration_barrier_eV": {"r²SCAN": 1.59, "PBEsol": 1.55, "RPBE": 1.47}}}], "at_the_boundary": [{"defect": "Nb in place of Si, with one Si vacancy", "searched": {"PET-MAD": {"starts": 292, "forms": 261, "paths": 365}, "r²SCAN": {"forms": 27, "paths": 23, "further_tops_looked_at": 15}}, "forms": [{"form": "A", "Nb": {"height_A": 0.51, "neighbours_A": {"Si": [2.68, 2.73, 3.03, 3.09, 3.16, 3.16, 3.31, 3.36], "W": [2.82, 2.84, 2.85, 2.94, 3.07, 3.11, 3.23]}, "next_atom_beyond_those_A": 3.57, "Voronoi_volume_A3": 18.0, "from_the_nearest_Si_site_A": 0.9, "Bader_charge_e": 1.03}, "emptiest_Si_site_before_it_was_emptied": {"height_A": 0.21, "neighbours_A": {"Si": [2.33, 2.33, 2.53, 2.56, 2.79, 3.0], "W": [2.45, 2.55, 2.67, 2.94]}, "next_atom_beyond_those_A": 3.39, "Voronoi_volume_A3": 13.5}, "nearest_atom_to_that_site_now_A": 1.51, "Nb_to_that_A": 1.51, "over_the_lowest_form_eV": {"r²SCAN": 0.0}}, {"form": "B", "Nb": {"height_A": 0.8, "neighbours_A": {"W": [2.51, 2.6, 2.78, 2.98], "Si": [2.58, 2.68, 2.75, 2.88, 2.89, 3.12]}, "next_atom_beyond_those_A": 3.34, "Voronoi_volume_A3": 16.1, "from_the_nearest_Si_site_A": 0.9, "Bader_charge_e": 0.97}, "emptiest_Si_site_before_it_was_emptied": {"height_A": 0.21, "neighbours_A": {"Si": [2.33, 2.33, 2.53, 2.56, 2.79, 3.0], "W": [2.45, 2.55, 2.67, 2.94]}, "next_atom_beyond_those_A": 3.39, "Voronoi_volume_A3": 13.5}, "nearest_atom_to_that_site_now_A": 1.5, "Nb_to_that_A": 1.5, "host_atoms_well_off_their_sites": 1, "over_the_lowest_form_eV": {"r²SCAN": 2.15}}, {"form": "C", "Nb": {"height_A": 0.09, "neighbours_A": {"Si": [2.41, 2.52, 2.72, 2.74], "W": [2.55, 2.7, 2.81, 2.84]}, "next_atom_beyond_those_A": 3.1, "Voronoi_volume_A3": 16.3, "from_the_nearest_Si_site_A": 0.2, "Bader_charge_e": 0.83}, "emptiest_Si_site_before_it_was_emptied": {"height_A": 1.59, "neighbours_A": {"Si": [2.33, 2.38, 2.54, 2.66, 2.94], "W": [2.55, 2.56, 2.59, 2.62, 2.71]}, "next_atom_beyond_those_A": 3.19, "Voronoi_volume_A3": 13.1}, "nearest_atom_to_that_site_now_A": 1.87, "Nb_to_that_A": 2.32, "over_the_lowest_form_eV": {"r²SCAN": 2.9}}, {"form": "D", "Nb": {"height_A": 1.78, "neighbours_A": {"W": [2.58, 2.66, 2.69, 2.81, 2.82], "Si": [2.68, 2.68, 2.72, 2.81, 2.86, 3.07, 3.12]}, "next_atom_beyond_those_A": 3.38, "Voronoi_volume_A3": 15.3, "from_the_nearest_Si_site_A": 0.13, "Bader_charge_e": 0.96}, "emptiest_Si_site_before_it_was_emptied": {"height_A": 0.21, "neighbours_A": {"Si": [2.33, 2.33, 2.53, 2.56, 2.79, 3.0], "W": [2.45, 2.55, 2.67, 2.94]}, "next_atom_beyond_those_A": 3.39, "Voronoi_volume_A3": 13.5}, "nearest_atom_to_that_site_now_A": 2.04, "Nb_to_that_A": 3.28, "over_the_lowest_form_eV": {"r²SCAN": 2.93}}, {"form": "E", "Nb": {"height_A": 0.22, "neighbours_A": {"Si": [2.34, 2.53, 2.57, 2.63, 2.66], "W": [2.62, 2.78, 2.81, 2.87]}, "next_atom_beyond_those_A": 3.27, "Voronoi_volume_A3": 15.1, "from_the_nearest_Si_site_A": 0.36, "Bader_charge_e": 0.76}, "emptiest_Si_site_before_it_was_emptied": {"height_A": 1.88, "neighbours_A": {"W": [2.49, 2.59, 2.6, 2.73, 2.76], "Si": [2.66, 2.69, 2.7, 2.71, 2.79]}, "next_atom_beyond_those_A": 3.21, "Voronoi_volume_A3": 14.5}, "nearest_atom_to_that_site_now_A": 2.31, "Nb_to_that_A": 3.28, "over_the_lowest_form_eV": {"r²SCAN": 3.48}}], "main_hops": [{"hop": 1, "between_forms": ["C", "one that isn't listed"], "atoms_that_move_A": [["Si", 1.56]], "Si_at_the_top": {"height_A": 0.81, "neighbours_A": {"Si": [2.46, 2.5, 2.53, 2.61], "W": [2.54, 2.61, 2.75, 2.96]}, "next_atom_beyond_those_A": 3.26, "Voronoi_volume_A3": 16.2, "Bader_charge_e": -0.1}, "top": "Its higher end, as no barrier was found between the two.", "top_over_the_lowest_form_eV": {"r²SCAN": 2.9}}, {"hop": 2, "between_forms": ["B", "C"], "atoms_that_move_A": [["Nb", 1.53], ["Si", 1.38]], "Nb_at_the_top": {"height_A": 0.0, "neighbours_A": {"W": [2.49, 2.59, 2.86, 2.9], "Si": [2.54, 2.56, 2.73, 2.88, 2.9, 3.11]}, "next_atom_beyond_those_A": 3.45, "Voronoi_volume_A3": 16.3, "Bader_charge_e": 0.9}, "top_over_its_two_ends_eV": {"r²SCAN": [0.84, 0.09]}, "top_over_the_lowest_form_eV": {"r²SCAN": 2.99}}, {"hop": 3, "between_forms": ["one that isn't listed", "one that isn't listed"], "atoms_that_move_A": [["Si", 2.23]], "Si_at_the_top": {"height_A": 2.14, "neighbours_A": {"W": [2.41, 2.43, 2.45, 2.46], "Si": [2.45, 2.75]}, "next_atom_beyond_those_A": 3.21, "Voronoi_volume_A3": 16.1, "Bader_charge_e": -0.09}, "top_over_the_lowest_form_eV": {"r²SCAN": 4.81}}, {"hop": 4, "between_forms": ["E", "D"], "atoms_that_move_A": [["Nb", 3.18]], "Nb_at_the_top": {"height_A": 0.63, "neighbours_A": {"W": [2.39, 2.57, 2.77], "Si": [2.41, 2.67, 2.91]}, "next_atom_beyond_those_A": 3.04, "Voronoi_volume_A3": 17.5, "Bader_charge_e": 0.84}, "top_over_its_two_ends_eV": {"r²SCAN": [1.38, 1.93]}, "top_over_the_lowest_form_eV": {"r²SCAN": 4.86}}], "lowest_route_along_[1-10]": {"hops_in_a_repeat": 14, "repeat_A": {"[1-10]": 4.54, "[22-1]": 0.0}, "highest_hop": 2, "migration_barrier_eV": {"r²SCAN": 2.99, "PBEsol": 2.85, "RPBE": 2.65}}, "lowest_route_along_[22-1]": {"hops_in_a_repeat": 16, "repeat_A": {"[1-10]": 2.27, "[22-1]": 5.99}, "highest_hop": 4, "migration_barrier_eV": {"r²SCAN": 4.86, "PBEsol": 4.75, "RPBE": 4.43}}}], "result": {"in the perfect crystal": {"migration_barrier_eV": {"r²SCAN": 1.59, "PBEsol": 1.55, "RPBE": 1.47}}, "along [1-10]": {"migration_barrier_eV": {"r²SCAN": 2.99, "PBEsol": 2.85, "RPBE": 2.65}}, "along [22-1]": {"migration_barrier_eV": {"r²SCAN": 4.86, "PBEsol": 4.75, "RPBE": 4.43}}, "segregation_energy_eV_negative_if_bound": {"r²SCAN": -3.4, "PBEsol": -3.32, "RPBE": -2.98}, "easiest_top_over_the_lowest_state_in_the_perfect_crystal_eV": {"r²SCAN": -0.41, "PBEsol": -0.48, "RPBE": -0.32}, "easiest_direction_less_the_perfect_crystal_eV": {"r²SCAN": 1.4, "PBEsol": 1.29, "RPBE": 1.18}, "agreement": "The methods agree on the sign. In r²SCAN, PBEsol and RPBE the migration barrier is higher along the boundary. They span 0.22 eV, or 16% of the largest.", "with_the_segregation_energy_counted": {"about": "That difference plus the segregation energy is the change in the activation energy of the flux that this defect carries, while it's dilute and in equilibrium with the perfect crystal. A strongly bound one soon fills its sites, and then gains less. Another defect may carry more.", "easiest_direction_less_the_perfect_crystal_eV": {"r²SCAN": -2.0, "PBEsol": -2.03, "RPBE": -1.8}, "agreement": "The methods agree on the sign. In r²SCAN, PBEsol and RPBE that flux has a lower activation energy along the boundary. They span 0.23 eV, or 11% of the largest."}, "second_code": "On the same structures and the relaxations' k-points, r²SCAN gives the easiest route a migration barrier of 2.99 eV in our DFT code and 2.98 eV in VASP, 0% apart.", "log10_rates": {"about": "The common logarithm of (kT/h) exp(−E/kT), per second, with that migration barrier as E. The prefactor is assumed, and entropies and correlation are left out, so it may be off by a few powers of ten. It's for a defect that is already there.", "at_100_C": {"easiest direction": {"r²SCAN": -27.5, "PBEsol": -25.6, "RPBE": -22.9, "spread": 4.6}, "perfect crystal": {"r²SCAN": -8.6, "PBEsol": -8.0, "RPBE": -7.0, "spread": 1.6}}, "at_400_C": {"easiest direction": {"r²SCAN": -9.2, "PBEsol": -8.2, "RPBE": -6.7, "spread": 2.5}, "perfect crystal": {"r²SCAN": 1.2, "PBEsol": 1.5, "RPBE": 2.1, "spread": 0.9}}}}, "structures": {"of": "Nb in place of Si, with one Si vacancy, at the boundary, relaxed in r²SCAN", "cell_A": [[6.8128, -5.9878, 0.0], [6.8128, 5.9878, 0.0], [0.0, 0.0, 24.0096]], "boundary_at_z_A": 12.0, "symbols": "W W W W W W Si Si Si Si Si Si Si Si Si Si Si Si Si Si Si Si Si Si W W W W W W W W W W W W W W W W W W W W W W W W W W W W W W W W W W W W W W W W W W Si Si Si Si Si Si Si Si Si Si Si Si Si Si Si Si Si Si Si Si Si Si Si Si Si Si Si Si Si Si Si Si Si Si Si Si Si Si Si Si Si Si Si Si Si Si Si Si Si Si Si Si Si Si Si Si Si Si Si Si Si Si Si Si Si Si Si Si Si Si Si Si Si Si Si Si Nb", "lowest_form_A": [[0.14, 4.98, 0.59], [4.12, 0.9, 22.95], [4.68, 4.98, 0.59], [8.66, 0.9, 22.95], [9.22, 4.98, 0.59], [13.2, 0.9, 22.95], [0.85, 2.56, 0.21], [2.73, 1.5, 1.09], [2.54, 4.21, 1.71], [1.9, 0.11, 22.13], [-0.33, 3.46, 22.42], [2.28, 4.47, 23.36], [5.39, 2.56, 0.21], [7.27, 1.5, 1.09], [7.08, 4.21, 1.71], [6.44, 0.11, 22.13], [4.22, 3.46, 22.42], [6.82, 4.47, 23.36], [9.93, 2.56, 0.21], [11.82, 1.5, 1.09], [11.62, 4.21, 1.71], [10.98, 0.11, 22.13], [8.76, 3.46, 22.42], [11.36, 4.47, 23.36], [0.36, 0.75, 2.12], [2.56, 2.48, 3.58], [0.28, 4.2, 5.07], [-2.02, 5.92, 6.54], [2.49, 1.66, 8.06], [0.19, 3.38, 9.52], [-2.03, 5.15, 10.94], [2.21, 0.92, 12.58], [2.05, 5.28, 14.14], [-0.22, 3.49, 15.56], [2.01, 1.78, 17.04], [4.26, 0.06, 18.52], [-0.3, 4.35, 20.03], [1.99, 2.64, 21.49], [4.9, 0.75, 2.12], [7.1, 2.47, 3.58], [4.82, 4.2, 5.07], [2.52, 5.92, 6.56], [7.05, 1.65, 8.03], [4.74, 3.37, 9.51], [2.42, 5.14, 11.07], [6.78, 0.91, 12.53], [6.53, 5.21, 14.11], [4.31, 3.48, 15.57], [6.55, 1.78, 17.05], [8.8, 0.07, 18.54], [4.24, 4.34, 20.03], [6.53, 2.64, 21.5], [9.44, 0.75, 2.12], [11.64, 2.47, 3.58], [9.36, 4.2, 5.06], [7.06, 5.92, 6.54], [11.59, 1.64, 8.04], [9.29, 3.36, 9.46], [7.07, 5.13, 10.98], [11.29, 0.98, 12.57], [11.13, 5.2, 14.08], [8.84, 3.5, 15.58], [11.1, 1.79, 17.06], [13.34, 0.06, 18.53], [8.78, 4.35, 20.03], [11.07, 2.64, 21.5], [0.27, 3.31, 2.6], [0.31, 5.9, 3.08], [2.56, 5.06, 4.11], [0.28, 1.62, 4.56], [2.53, 0.78, 5.59], [2.53, 3.35, 6.06], [0.24, 2.5, 7.06], [0.24, 5.08, 7.54], [2.49, 4.22, 8.59], [0.23, 0.79, 8.99], [0.2, 5.89, 10.09], [2.4, 2.65, 10.62], [0.08, 1.6, 11.35], [-0.24, 6.0, 14.99], [-0.14, 1.69, 13.74], [2.06, 2.73, 14.48], [2.05, 0.06, 15.07], [-0.24, 0.91, 16.11], [2.03, 4.35, 16.54], [-0.26, 5.21, 17.55], [-0.26, 2.64, 18.03], [1.98, 3.48, 19.05], [1.98, 0.91, 19.53], [-0.3, 1.76, 20.52], [1.94, 5.21, 20.98], [4.81, 3.31, 2.6], [4.85, 5.9, 3.08], [7.1, 5.06, 4.11], [4.82, 1.63, 4.56], [7.08, 0.77, 5.57], [7.07, 3.35, 6.05], [4.78, 2.52, 7.08], [4.78, 5.08, 7.56], [7.03, 4.24, 8.54], [4.76, 0.81, 8.98], [4.74, 5.87, 10.12], [7.07, 2.55, 10.41], [4.5, 1.59, 11.34], [5.98, 3.35, 12.3], [4.08, 4.44, 13.02], [4.33, 1.74, 13.71], [6.61, 2.63, 14.61], [4.3, 0.91, 16.09], [6.56, 4.35, 16.55], [4.27, 5.21, 17.56], [4.27, 2.64, 18.03], [6.52, 3.48, 19.06], [6.52, 0.91, 19.54], [4.24, 1.76, 20.52], [6.48, 5.21, 20.98], [9.35, 3.31, 2.6], [9.39, 5.9, 3.08], [11.64, 5.06, 4.11], [9.36, 1.62, 4.56], [11.62, 0.77, 5.58], [11.61, 3.35, 6.05], [9.33, 2.51, 7.07], [9.32, 5.09, 7.54], [11.57, 4.24, 8.52], [9.31, 0.78, 9.01], [9.29, 5.9, 10.07], [11.58, 2.54, 10.41], [9.11, 1.62, 11.37], [10.63, 3.4, 12.35], [8.7, 4.46, 13.03], [8.88, 1.77, 13.73], [11.19, 2.67, 14.62], [11.12, 0.06, 15.08], [8.83, 0.92, 16.11], [11.12, 4.35, 16.54], [8.82, 5.21, 17.56], [8.81, 2.64, 18.04], [11.07, 3.48, 19.06], [11.07, 0.91, 19.54], [8.79, 1.76, 20.52], [11.02, 5.21, 20.98], [0.09, 4.06, 12.51]], "top_of_the_easiest_route_A": [[0.14, 4.98, 0.59], [4.12, 0.9, 22.95], [4.68, 4.98, 0.59], [8.66, 0.9, 22.95], [9.22, 4.98, 0.59], [13.2, 0.9, 22.95], [0.85, 2.56, 0.21], [2.73, 1.5, 1.09], [2.54, 4.21, 1.71], [1.9, 0.11, 22.13], [-0.33, 3.46, 22.42], [2.28, 4.47, 23.36], [5.39, 2.56, 0.21], [7.27, 1.5, 1.09], [7.08, 4.21, 1.71], [6.44, 0.11, 22.13], [4.22, 3.46, 22.42], [6.82, 4.47, 23.36], [9.93, 2.56, 0.21], [11.82, 1.5, 1.09], [11.62, 4.21, 1.71], [10.98, 0.11, 22.13], [8.76, 3.46, 22.42], [11.36, 4.47, 23.36], [0.39, 0.75, 2.11], [2.6, 2.47, 3.56], [0.34, 4.2, 5.05], [-1.93, 5.92, 6.53], [2.61, 1.63, 7.99], [0.26, 3.35, 9.48], [-1.85, 5.14, 10.98], [2.08, 0.86, 12.68], [1.9, 5.22, 14.17], [-0.32, 3.49, 15.6], [1.94, 1.77, 17.08], [4.21, 0.06, 18.54], [-0.34, 4.34, 20.04], [1.96, 2.63, 21.5], [4.93, 0.75, 2.11], [7.14, 2.47, 3.56], [4.88, 4.2, 5.05], [2.6, 5.91, 6.52], [7.14, 1.65, 8.01], [4.88, 3.4, 9.49], [2.71, 5.26, 10.91], [6.61, 0.98, 12.57], [6.42, 5.22, 14.1], [4.23, 3.48, 15.59], [6.48, 1.78, 17.08], [8.75, 0.06, 18.55], [4.2, 4.34, 20.04], [6.51, 2.64, 21.5], [9.48, 0.75, 2.1], [11.68, 2.47, 3.56], [9.42, 4.2, 5.05], [7.14, 5.92, 6.53], [11.68, 1.64, 8.0], [9.37, 3.37, 9.48], [7.18, 5.09, 10.97], [11.26, 0.96, 12.57], [11.02, 5.18, 14.12], [8.77, 3.48, 15.58], [11.02, 1.78, 17.07], [13.29, 0.06, 18.54], [8.74, 4.34, 20.04], [11.05, 2.63, 21.5], [0.29, 3.31, 2.6], [0.34, 5.9, 3.08], [2.61, 5.06, 4.1], [0.33, 1.62, 4.55], [2.6, 0.79, 5.59], [2.6, 3.35, 6.06], [0.34, 2.5, 7.05], [0.34, 5.08, 7.54], [2.58, 4.15, 8.62], [0.4, 0.81, 8.98], [0.36, 5.89, 10.09], [-0.04, 1.5, 11.31], [-0.38, 4.46, 13.14], [-0.22, 1.79, 13.66], [2.0, 2.64, 14.62], [1.94, 0.05, 15.1], [-0.33, 0.92, 16.09], [1.94, 4.35, 16.57], [-0.33, 5.21, 17.57], [-0.33, 2.63, 18.05], [1.93, 3.48, 19.07], [1.94, 0.9, 19.55], [-0.33, 1.75, 20.52], [1.91, 5.21, 20.98], [4.83, 3.31, 2.6], [4.89, 5.9, 3.08], [7.15, 5.06, 4.1], [4.87, 1.62, 4.55], [7.14, 0.77, 5.56], [7.14, 3.35, 6.04], [4.87, 2.51, 7.05], [4.84, 5.08, 7.53], [7.11, 4.24, 8.52], [4.86, 0.82, 9.0], [4.91, 5.9, 10.04], [7.12, 2.51, 10.38], [4.12, 1.66, 11.21], [5.84, 3.36, 12.14], [4.02, 4.44, 13.09], [4.28, 1.7, 13.67], [6.51, 2.66, 14.59], [6.48, 0.08, 15.1], [4.21, 0.91, 16.1], [6.49, 4.35, 16.55], [4.21, 5.21, 17.57], [4.21, 2.64, 18.05], [6.48, 3.48, 19.07], [6.48, 0.91, 19.55], [4.22, 1.75, 20.52], [6.45, 5.21, 20.98], [9.38, 3.31, 2.6], [9.43, 5.9, 3.08], [11.69, 5.06, 4.11], [9.41, 1.62, 4.55], [11.69, 0.77, 5.56], [11.69, 3.35, 6.04], [9.42, 2.51, 7.05], [9.42, 5.08, 7.54], [11.7, 4.25, 8.53], [9.41, 0.78, 8.93], [9.4, 5.9, 10.12], [11.64, 2.54, 10.39], [9.1, 1.62, 11.35], [10.57, 3.41, 12.26], [8.62, 4.38, 13.09], [8.78, 1.74, 13.71], [11.08, 2.63, 14.6], [11.03, 0.07, 15.08], [8.75, 0.91, 16.12], [11.04, 4.34, 16.56], [8.75, 5.2, 17.57], [8.75, 2.63, 18.05], [11.02, 3.48, 19.07], [11.02, 0.91, 19.55], [8.76, 1.75, 20.52], [11.0, 5.21, 20.98], [1.6, 3.31, 12.0]]}, "run_times": ["search for forms and paths on the learned potential PET-MAD (143 atoms): 2,192 s on 16 vCPUs (Intel Xeon).", "r²SCAN relaxations of forms, paths and saddles in our DFT code, 17 runs (143 atoms): 10 to 137 s each on one H100.", "force constants on the learned potential PET-MAD, from which DFT's optimiser starts, 14 runs (143 atoms): 31 to 371 s each on 8 vCPUs (AMD EPYC, Intel Xeon).", "search for forms and paths on the learned potential PET-MAD, 17 runs (80 to 143 atoms): 2 to 1,162 s each on 8 vCPUs (AMD EPYC, Intel Xeon).", "r²SCAN single point, with a search for lower electronic states, in our DFT code, 10 runs (143 to 432 atoms): 22 to 54 s each on one H100.", "PBEsol stresses of the perfect crystal, for its lattice, in our DFT code (3 atoms): 22 s on 16 vCPUs (AMD EPYC).", "PBEsol single point, with a search for lower electronic states, in our DFT code, 6 runs (143 to 432 atoms): 17 to 29 s each on one H100.", "RPBE stresses of the perfect crystal, for its lattice, in our DFT code (3 atoms): 25 s on 16 vCPUs (AMD EPYC).", "RPBE single point, with a search for lower electronic states, in our DFT code, 7 runs (143 to 432 atoms): 17 to 31 s each on one H100.", "r²SCAN single point, with a search for lower electronic states, in our DFT code (144 atoms): 21 s on one H200.", "PBEsol single point, with a search for lower electronic states, in our DFT code (144 atoms): 18 s on one H200.", "r²SCAN relaxations of forms, paths and saddles in our DFT code, 3 runs (80 atoms): 178 to 301 s each on 8 vCPUs (AMD EPYC 9755).", "r²SCAN single point, with a search for lower electronic states, in our DFT code, 6 runs (80 to 81 atoms): 194 to 362 s each on 8 vCPUs (AMD EPYC, AMD EPYC 9755).", "PBEsol single point, with a search for lower electronic states, in our DFT code, 4 runs (80 to 81 atoms): 87 to 177 s each on 8 vCPUs (AMD EPYC, AMD EPYC 9755).", "RPBE single point, with a search for lower electronic states, in our DFT code, 4 runs (80 to 81 atoms): 119 to 211 s each on 8 vCPUs (AMD EPYC, AMD EPYC 9755).", "r²SCAN relaxation in our DFT code (80 atoms): 127 s on 8 vCPUs (AMD EPYC 9755).", "r²SCAN relaxation in our DFT code (431 atoms): 14 s on one H100."]}